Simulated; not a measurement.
{"series": "abstraction by a radical, as the reaction changes (crystal: Si; face: (001)-2×1; cover of the other sites: H; at a surface Si atom)", "what_changes": "the reaction", "about": "These values are gathered from the members' own records, and the series may have further members that aren't given here. A pair of members is compared in the methods that have both. The methods disagree on it if two put it in opposite orders, each by more than any stated margin, and it's otherwise too close to tell if one is within that margin. Signs are counted likewise. A percentage is null where the mean size is within the margin. Agreement between methods doesn't show that they're right.", "quantities": [{"quantity": "the barrier from the lowest earlier minimum on the surface to the saddle, in eV", "methods_and_checks": ["Plane-wave PAW DFT on slabs in VASP 6.6.1, with no zero-point terms. A learned potential proposed the structures, r²SCAN+rVV10 converged them, and any other method is a single point on those. This sort of step missed our check against measurements. Against 3 measured activation energies for an H atom to take hydrogen from silicon or diamond, with zero-point terms added and the lowest of our mechanisms for each, r²SCAN+rVV10 was off by 0.15 eV on average (131% of their mean size), and too low in each. Most of that error is diamond's, as silicon has almost no barrier. These checks, and any counts of repeated searches, are from calculations in our DFT code, another code. On our DFT code's structures for 81 cases, VASP's barriers and energies differed from that code's by a mean 0.016 eV in r²SCAN+rVV10 (1.4% of their mean size), by 0.009 eV or less in HSE06-D3(BJ) and RPBE (under 1%), and by 0.031 eV in rev-vdW-DF2 (3%). In the 38 quickest of 64 cases that were repeated whole, r²SCAN+rVV10's values differed by a median 0.013 eV (1%). But three of those searches ended with another path or site, and had values up to fourfold, or 1.5 eV, apart. RPBE has no dispersion term, so can put a state that dispersion binds, as it does a large adsorbed molecule, far too high. The methods' agreement is therefore also counted without it. A value “on a cluster” is a hybrid's on the slab, corrected to the named method on a cluster that is cut from it, and so isn't independent of that hybrid's."], "members": [{"member": "CH₃(g) + H* → CH₄(g)", "r²SCAN+rVV10": 0.1, "CCSD(T) on a cluster": 0.23, "HSE06-D3(BJ)": 0.11, "rev-vdW-DF2": 0.02, "RPBE": 0.0, "ωB97M-V on a cluster": 0.21}, {"member": "GeH₃(g) + H* → GeH₄(g)", "note": "Its own record lists a doubt.", "r²SCAN+rVV10": 0.07, "CCSD(T) on a cluster": 0.23, "HSE06-D3(BJ)": 0.1, "rev-vdW-DF2": 0.02, "RPBE": -0.04, "ωB97M-V on a cluster": 0.23}], "agreement": {"margin": 0.03, "all methods but CCSD(T) on a cluster and RPBE and ωB97M-V on a cluster": {"on_each_member's_sign": {"agree": 0, "disagree": 0, "too_close_to_tell": 2}, "on_each_pair's_order": {"agree": 0, "disagree": 0, "too_close_to_tell": 1}}, "all methods": {"on_each_member's_sign": {"agree": 0, "disagree": 1, "too_close_to_tell": 1}, "on_each_pair's_order": {"agree": 0, "disagree": 0, "too_close_to_tell": 1}}, "HSE06-D3(BJ) against r²SCAN+rVV10": {"on_each_member's_sign": {"agree": 2, "disagree": 0}, "on_each_pair's_order": {"agree": 0, "disagree": 0, "too_close_to_tell": 1}, "mean_difference": 0.02, "mean_absolute_difference_as_percent_of_the_mean_size": 23.5, "mean_absolute_difference_in_changes_between_members_as_percent_of_their_mean_size": null}, "rev-vdW-DF2 against r²SCAN+rVV10": {"on_each_member's_sign": {"agree": 0, "disagree": 0, "too_close_to_tell": 2}, "on_each_pair's_order": {"agree": 0, "disagree": 0, "too_close_to_tell": 1}, "mean_difference": -0.065, "mean_absolute_difference_as_percent_of_the_mean_size": 76.5, "mean_absolute_difference_in_changes_between_members_as_percent_of_their_mean_size": null}, "CCSD(T) on a cluster against r²SCAN+rVV10": {"on_each_member's_sign": {"agree": 2, "disagree": 0}, "on_each_pair's_order": {"agree": 0, "disagree": 0, "too_close_to_tell": 1}, "mean_difference": 0.145, "mean_absolute_difference_as_percent_of_the_mean_size": 170.6, "mean_absolute_difference_in_changes_between_members_as_percent_of_their_mean_size": null}, "RPBE against r²SCAN+rVV10": {"on_each_member's_sign": {"agree": 0, "disagree": 1, "too_close_to_tell": 1}, "on_each_pair's_order": {"agree": 0, "disagree": 0, "too_close_to_tell": 1}, "mean_difference": -0.105, "mean_absolute_difference_as_percent_of_the_mean_size": 123.5, "mean_absolute_difference_in_changes_between_members_as_percent_of_their_mean_size": null}, "ωB97M-V on a cluster against r²SCAN+rVV10": {"on_each_member's_sign": {"agree": 2, "disagree": 0}, "on_each_pair's_order": {"agree": 0, "disagree": 0, "too_close_to_tell": 1}, "mean_difference": 0.135, "mean_absolute_difference_as_percent_of_the_mean_size": 158.8, "mean_absolute_difference_in_changes_between_members_as_percent_of_their_mean_size": null}}}, {"quantity": "the largest rise on the whole way from the reactants to the products, any desorption included, in eV", "methods_and_checks": ["Plane-wave PAW DFT on slabs in VASP 6.6.1, with no zero-point terms. A learned potential proposed the structures, r²SCAN+rVV10 converged them, and any other method is a single point on those. This sort of step missed our check against measurements. Against 3 measured activation energies for an H atom to take hydrogen from silicon or diamond, with zero-point terms added and the lowest of our mechanisms for each, r²SCAN+rVV10 was off by 0.15 eV on average (131% of their mean size), and too low in each. Most of that error is diamond's, as silicon has almost no barrier. These checks, and any counts of repeated searches, are from calculations in our DFT code, another code. On our DFT code's structures for 81 cases, VASP's barriers and energies differed from that code's by a mean 0.016 eV in r²SCAN+rVV10 (1.4% of their mean size), by 0.009 eV or less in HSE06-D3(BJ) and RPBE (under 1%), and by 0.031 eV in rev-vdW-DF2 (3%). In the 38 quickest of 64 cases that were repeated whole, r²SCAN+rVV10's values differed by a median 0.013 eV (1%). But three of those searches ended with another path or site, and had values up to fourfold, or 1.5 eV, apart. RPBE has no dispersion term, so can put a state that dispersion binds, as it does a large adsorbed molecule, far too high. The methods' agreement is therefore also counted without it. A value “on a cluster” is a hybrid's on the slab, corrected to the named method on a cluster that is cut from it, and so isn't independent of that hybrid's."], "members": [{"member": "CH₃(g) + H* → CH₄(g)", "r²SCAN+rVV10": 0.13, "CCSD(T) on a cluster": 0.23, "HSE06-D3(BJ)": 0.17, "rev-vdW-DF2": 0.14, "RPBE": 0.07, "ωB97M-V on a cluster": 0.21}, {"member": "GeH₃(g) + H* → GeH₄(g)", "note": "Its own record lists a doubt.", "r²SCAN+rVV10": 0.16, "CCSD(T) on a cluster": 0.23, "HSE06-D3(BJ)": 0.26, "rev-vdW-DF2": 0.19, "RPBE": 0.18, "ωB97M-V on a cluster": 0.23}], "agreement": {"margin": 0.03, "all methods but CCSD(T) on a cluster and RPBE and ωB97M-V on a cluster": {"on_each_member's_sign": {"agree": 2, "disagree": 0}, "on_each_pair's_order": {"agree": 0, "disagree": 0, "too_close_to_tell": 1}}, "all methods": {"on_each_member's_sign": {"agree": 2, "disagree": 0}, "on_each_pair's_order": {"agree": 0, "disagree": 0, "too_close_to_tell": 1}}, "HSE06-D3(BJ) against r²SCAN+rVV10": {"on_each_member's_sign": {"agree": 2, "disagree": 0}, "on_each_pair's_order": {"agree": 0, "disagree": 0, "too_close_to_tell": 1}, "mean_difference": 0.07, "mean_absolute_difference_as_percent_of_the_mean_size": 48.3, "mean_absolute_difference_in_changes_between_members_as_percent_of_their_mean_size": null}, "rev-vdW-DF2 against r²SCAN+rVV10": {"on_each_member's_sign": {"agree": 2, "disagree": 0}, "on_each_pair's_order": {"agree": 0, "disagree": 0, "too_close_to_tell": 1}, "mean_difference": 0.02, "mean_absolute_difference_as_percent_of_the_mean_size": 13.8, "mean_absolute_difference_in_changes_between_members_as_percent_of_their_mean_size": null}, "CCSD(T) on a cluster against r²SCAN+rVV10": {"on_each_member's_sign": {"agree": 2, "disagree": 0}, "on_each_pair's_order": {"agree": 0, "disagree": 0, "too_close_to_tell": 1}, "mean_difference": 0.085, "mean_absolute_difference_as_percent_of_the_mean_size": 58.6, "mean_absolute_difference_in_changes_between_members_as_percent_of_their_mean_size": null}, "RPBE against r²SCAN+rVV10": {"on_each_member's_sign": {"agree": 2, "disagree": 0}, "on_each_pair's_order": {"agree": 0, "disagree": 0, "too_close_to_tell": 1}, "mean_difference": -0.02, "mean_absolute_difference_as_percent_of_the_mean_size": 27.6, "mean_absolute_difference_in_changes_between_members_as_percent_of_their_mean_size": null}, "ωB97M-V on a cluster against r²SCAN+rVV10": {"on_each_member's_sign": {"agree": 2, "disagree": 0}, "on_each_pair's_order": {"agree": 0, "disagree": 0, "too_close_to_tell": 1}, "mean_difference": 0.075, "mean_absolute_difference_as_percent_of_the_mean_size": 51.7, "mean_absolute_difference_in_changes_between_members_as_percent_of_their_mean_size": null}}}, {"quantity": "the saddle's energy from the gas, in eV", "methods_and_checks": ["Plane-wave PAW DFT on slabs in VASP 6.6.1, with no zero-point terms. A learned potential proposed the structures, r²SCAN+rVV10 converged them, and any other method is a single point on those. This sort of step missed our check against measurements. Against 3 measured activation energies for an H atom to take hydrogen from silicon or diamond, with zero-point terms added and the lowest of our mechanisms for each, r²SCAN+rVV10 was off by 0.15 eV on average (131% of their mean size), and too low in each. Most of that error is diamond's, as silicon has almost no barrier. These checks, and any counts of repeated searches, are from calculations in our DFT code, another code. On our DFT code's structures for 81 cases, VASP's barriers and energies differed from that code's by a mean 0.016 eV in r²SCAN+rVV10 (1.4% of their mean size), by 0.009 eV or less in HSE06-D3(BJ) and RPBE (under 1%), and by 0.031 eV in rev-vdW-DF2 (3%). In the 38 quickest of 64 cases that were repeated whole, r²SCAN+rVV10's values differed by a median 0.013 eV (1%). But three of those searches ended with another path or site, and had values up to fourfold, or 1.5 eV, apart. RPBE has no dispersion term, so can put a state that dispersion binds, as it does a large adsorbed molecule, far too high. The methods' agreement is therefore also counted without it. A value “on a cluster” is a hybrid's on the slab, corrected to the named method on a cluster that is cut from it, and so isn't independent of that hybrid's."], "members": [{"member": "CH₃(g) + H* → CH₄(g)", "r²SCAN+rVV10": -0.02, "CCSD(T) on a cluster": 0.08, "HSE06-D3(BJ)": -0.05, "rev-vdW-DF2": -0.12, "RPBE": 0.07, "ωB97M-V on a cluster": 0.06}, {"member": "GeH₃(g) + H* → GeH₄(g)", "note": "Its own record lists a doubt.", "r²SCAN+rVV10": -0.16, "CCSD(T) on a cluster": -0.07, "HSE06-D3(BJ)": -0.25, "rev-vdW-DF2": -0.23, "RPBE": 0.14, "ωB97M-V on a cluster": -0.09}], "agreement": {"margin": 0.03, "all methods but CCSD(T) on a cluster and RPBE and ωB97M-V on a cluster": {"on_each_member's_sign": {"agree": 1, "disagree": 0, "too_close_to_tell": 1}, "on_each_pair's_order": {"agree": 1, "disagree": 0}}, "all methods": {"on_each_member's_sign": {"agree": 0, "disagree": 2}, "on_each_pair's_order": {"agree": 0, "disagree": 1}}, "HSE06-D3(BJ) against r²SCAN+rVV10": {"on_each_member's_sign": {"agree": 1, "disagree": 0, "too_close_to_tell": 1}, "on_each_pair's_order": {"agree": 1, "disagree": 0}, "mean_difference": -0.06, "mean_absolute_difference_as_percent_of_the_mean_size": 66.7, "mean_absolute_difference_in_changes_between_members_as_percent_of_their_mean_size": 42.9}, "rev-vdW-DF2 against r²SCAN+rVV10": {"on_each_member's_sign": {"agree": 1, "disagree": 0, "too_close_to_tell": 1}, "on_each_pair's_order": {"agree": 1, "disagree": 0}, "mean_difference": -0.085, "mean_absolute_difference_as_percent_of_the_mean_size": 94.4, "mean_absolute_difference_in_changes_between_members_as_percent_of_their_mean_size": 21.4}, "CCSD(T) on a cluster against r²SCAN+rVV10": {"on_each_member's_sign": {"agree": 1, "disagree": 0, "too_close_to_tell": 1}, "on_each_pair's_order": {"agree": 1, "disagree": 0}, "mean_difference": 0.095, "mean_absolute_difference_as_percent_of_the_mean_size": 105.6, "mean_absolute_difference_in_changes_between_members_as_percent_of_their_mean_size": 7.1}, "RPBE against r²SCAN+rVV10": {"on_each_member's_sign": {"agree": 0, "disagree": 1, "too_close_to_tell": 1}, "on_each_pair's_order": {"agree": 0, "disagree": 1}, "mean_difference": 0.195, "mean_absolute_difference_as_percent_of_the_mean_size": 216.7, "mean_absolute_difference_in_changes_between_members_as_percent_of_their_mean_size": 150.0}, "ωB97M-V on a cluster against r²SCAN+rVV10": {"on_each_member's_sign": {"agree": 1, "disagree": 0, "too_close_to_tell": 1}, "on_each_pair's_order": {"agree": 1, "disagree": 0}, "mean_difference": 0.075, "mean_absolute_difference_as_percent_of_the_mean_size": 83.3, "mean_absolute_difference_in_changes_between_members_as_percent_of_their_mean_size": 7.1}}}, {"quantity": "the adsorption energy, in eV", "methods_and_checks": ["Plane-wave PAW DFT on slabs in VASP 6.6.1, with no zero-point terms. A learned potential proposed the structures, r²SCAN+rVV10 converged them, and any other method is a single point on those. This sort of step missed our check against measurements. Against 3 measured activation energies for an H atom to take hydrogen from silicon or diamond, with zero-point terms added and the lowest of our mechanisms for each, r²SCAN+rVV10 was off by 0.15 eV on average (131% of their mean size), and too low in each. Most of that error is diamond's, as silicon has almost no barrier. These checks, and any counts of repeated searches, are from calculations in our DFT code, another code. On our DFT code's structures for 81 cases, VASP's barriers and energies differed from that code's by a mean 0.016 eV in r²SCAN+rVV10 (1.4% of their mean size), by 0.009 eV or less in HSE06-D3(BJ) and RPBE (under 1%), and by 0.031 eV in rev-vdW-DF2 (3%). In the 38 quickest of 64 cases that were repeated whole, r²SCAN+rVV10's values differed by a median 0.013 eV (1%). But three of those searches ended with another path or site, and had values up to fourfold, or 1.5 eV, apart. RPBE has no dispersion term, so can put a state that dispersion binds, as it does a large adsorbed molecule, far too high. The methods' agreement is therefore also counted without it. A value “on a cluster” is a hybrid's on the slab, corrected to the named method on a cluster that is cut from it, and so isn't independent of that hybrid's."], "members": [{"member": "CH₃(g) + H* → CH₄(g)", "r²SCAN+rVV10": -0.12, "CCSD(T) on a cluster": -0.14, "HSE06-D3(BJ)": -0.16, "rev-vdW-DF2": -0.14, "RPBE": 0.07, "ωB97M-V on a cluster": -0.15}, {"member": "GeH₃(g) + H* → GeH₄(g)", "note": "Its own record lists a doubt.", "r²SCAN+rVV10": -0.23, "CCSD(T) on a cluster": -0.31, "HSE06-D3(BJ)": -0.35, "rev-vdW-DF2": -0.25, "RPBE": 0.18, "ωB97M-V on a cluster": -0.32}], "agreement": {"margin": 0.03, "all methods but CCSD(T) on a cluster and RPBE and ωB97M-V on a cluster": {"on_each_member's_sign": {"agree": 2, "disagree": 0}, "on_each_pair's_order": {"agree": 1, "disagree": 0}}, "all methods": {"on_each_member's_sign": {"agree": 0, "disagree": 2}, "on_each_pair's_order": {"agree": 0, "disagree": 1}}, "HSE06-D3(BJ) against r²SCAN+rVV10": {"on_each_member's_sign": {"agree": 2, "disagree": 0}, "on_each_pair's_order": {"agree": 1, "disagree": 0}, "mean_difference": -0.08, "mean_absolute_difference_as_percent_of_the_mean_size": 45.7, "mean_absolute_difference_in_changes_between_members_as_percent_of_their_mean_size": 72.7}, "rev-vdW-DF2 against r²SCAN+rVV10": {"on_each_member's_sign": {"agree": 2, "disagree": 0}, "on_each_pair's_order": {"agree": 1, "disagree": 0}, "mean_difference": -0.02, "mean_absolute_difference_as_percent_of_the_mean_size": 11.4, "mean_absolute_difference_in_changes_between_members_as_percent_of_their_mean_size": 0.0}, "CCSD(T) on a cluster against r²SCAN+rVV10": {"on_each_member's_sign": {"agree": 2, "disagree": 0}, "on_each_pair's_order": {"agree": 1, "disagree": 0}, "mean_difference": -0.05, "mean_absolute_difference_as_percent_of_the_mean_size": 28.6, "mean_absolute_difference_in_changes_between_members_as_percent_of_their_mean_size": 54.5}, "RPBE against r²SCAN+rVV10": {"on_each_member's_sign": {"agree": 0, "disagree": 2}, "on_each_pair's_order": {"agree": 0, "disagree": 1}, "mean_difference": 0.3, "mean_absolute_difference_as_percent_of_the_mean_size": 171.4, "mean_absolute_difference_in_changes_between_members_as_percent_of_their_mean_size": 200.0}, "ωB97M-V on a cluster against r²SCAN+rVV10": {"on_each_member's_sign": {"agree": 2, "disagree": 0}, "on_each_pair's_order": {"agree": 1, "disagree": 0}, "mean_difference": -0.06, "mean_absolute_difference_as_percent_of_the_mean_size": 34.3, "mean_absolute_difference_in_changes_between_members_as_percent_of_their_mean_size": 54.5}}}, {"quantity": "the reaction energy, in eV", "methods_and_checks": ["Plane-wave PAW DFT on slabs in VASP 6.6.1, with no zero-point terms. A learned potential proposed the structures, r²SCAN+rVV10 converged them, and any other method is a single point on those. This sort of step missed our check against measurements. Against 3 measured activation energies for an H atom to take hydrogen from silicon or diamond, with zero-point terms added and the lowest of our mechanisms for each, r²SCAN+rVV10 was off by 0.15 eV on average (131% of their mean size), and too low in each. Most of that error is diamond's, as silicon has almost no barrier. These checks, and any counts of repeated searches, are from calculations in our DFT code, another code. On our DFT code's structures for 81 cases, VASP's barriers and energies differed from that code's by a mean 0.016 eV in r²SCAN+rVV10 (1.4% of their mean size), by 0.009 eV or less in HSE06-D3(BJ) and RPBE (under 1%), and by 0.031 eV in rev-vdW-DF2 (3%). In the 38 quickest of 64 cases that were repeated whole, r²SCAN+rVV10's values differed by a median 0.013 eV (1%). But three of those searches ended with another path or site, and had values up to fourfold, or 1.5 eV, apart. RPBE has no dispersion term, so can put a state that dispersion binds, as it does a large adsorbed molecule, far too high. The methods' agreement is therefore also counted without it. A value “on a cluster” is a hybrid's on the slab, corrected to the named method on a cluster that is cut from it, and so isn't independent of that hybrid's."], "members": [{"member": "CH₃(g) + H* → CH₄(g)", "r²SCAN+rVV10": -1.17, "CCSD(T) on a cluster": -1.2, "HSE06-D3(BJ)": -1.3, "rev-vdW-DF2": -1.3, "RPBE": -1.3, "ωB97M-V on a cluster": -1.22}, {"member": "GeH₃(g) + H* → GeH₄(g)", "note": "Its own record lists a doubt.", "r²SCAN+rVV10": -0.24, "CCSD(T) on a cluster": -0.26, "HSE06-D3(BJ)": -0.28, "rev-vdW-DF2": -0.27, "RPBE": -0.25, "ωB97M-V on a cluster": -0.18}], "agreement": {"margin": 0.03, "all methods but CCSD(T) on a cluster and RPBE and ωB97M-V on a cluster": {"on_each_member's_sign": {"agree": 2, "disagree": 0}, "on_each_pair's_order": {"agree": 1, "disagree": 0}}, "all methods": {"on_each_member's_sign": {"agree": 2, "disagree": 0}, "on_each_pair's_order": {"agree": 1, "disagree": 0}}, "HSE06-D3(BJ) against r²SCAN+rVV10": {"on_each_member's_sign": {"agree": 2, "disagree": 0}, "on_each_pair's_order": {"agree": 1, "disagree": 0}, "mean_difference": -0.085, "mean_absolute_difference_as_percent_of_the_mean_size": 12.1, "mean_absolute_difference_in_changes_between_members_as_percent_of_their_mean_size": 9.7}, "rev-vdW-DF2 against r²SCAN+rVV10": {"on_each_member's_sign": {"agree": 2, "disagree": 0}, "on_each_pair's_order": {"agree": 1, "disagree": 0}, "mean_difference": -0.08, "mean_absolute_difference_as_percent_of_the_mean_size": 11.3, "mean_absolute_difference_in_changes_between_members_as_percent_of_their_mean_size": 10.8}, "CCSD(T) on a cluster against r²SCAN+rVV10": {"on_each_member's_sign": {"agree": 2, "disagree": 0}, "on_each_pair's_order": {"agree": 1, "disagree": 0}, "mean_difference": -0.025, "mean_absolute_difference_as_percent_of_the_mean_size": 3.5, "mean_absolute_difference_in_changes_between_members_as_percent_of_their_mean_size": 1.1}, "RPBE against r²SCAN+rVV10": {"on_each_member's_sign": {"agree": 2, "disagree": 0}, "on_each_pair's_order": {"agree": 1, "disagree": 0}, "mean_difference": -0.07, "mean_absolute_difference_as_percent_of_the_mean_size": 9.9, "mean_absolute_difference_in_changes_between_members_as_percent_of_their_mean_size": 12.9}, "ωB97M-V on a cluster against r²SCAN+rVV10": {"on_each_member's_sign": {"agree": 2, "disagree": 0}, "on_each_pair's_order": {"agree": 1, "disagree": 0}, "mean_difference": 0.005, "mean_absolute_difference_as_percent_of_the_mean_size": 7.8, "mean_absolute_difference_in_changes_between_members_as_percent_of_their_mean_size": 11.8}}}]}